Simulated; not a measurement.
{"formula": "YNbSn", "space_group": "P4/nmm", "property": "a calculation that gave no result", "of": {"calculation": "magnetocrystalline anisotropy", "settings": {"functional": "r2SCAN", "self-consistent": false}}, "method": {"name": "magnetocrystalline anisotropy, for the crystal as relaxed in r²SCAN", "program": "dft"}, "notes": ["The remaining notes are on the crystal's structure and ground state.", "r²SCAN can give a metal moments that are too large, or that the real one lacks, and can choose the wrong order."], "structure": {"origin_choice": 2, "cell": {"a": 4.192, "c": 8.197}, "sites": [["Y", "2c", 0.25, 0.25, 0.3508], ["Nb", "2a", 0.75, 0.25, 0], ["Sn", "2c", 0.25, 0.25, 0.7514]], "relaxed_in": "r²SCAN", "starting_structure": "a calculated one from the Alexandria database"}, "ground_state": {"method": "r²SCAN", "program": "dft", "energy_above_hull_meV_per_atom": 49, "magnetic_order": "ferromagnetic"}, "notes_on_the_results": {"notes": ["The anisotropy is not settled, since the spins' response to spin–orbit coupling could not be solved."]}, "run_times": {"this_calculation": ["r²SCAN single point with force-theorem magnetic anisotropy, stopped by an error (6 atoms, 405 k-points, spin-polarised): 23 s on 16 vCPUs (AMD EPYC)."]}}